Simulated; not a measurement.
{"formula": "SrGe4O9", "space_group": "P321", "property": "spin–orbit splittings at the band edges", "method": {"name": "r²SCAN with spin–orbit coupling", "program": "dft", "known_error": "In our tests on 11 semiconductors with no atom heavier than tellurium, r²SCAN's split-off energies were typically 5% under the measured ones (in Carrier and Wei, arXiv:cond-mat/0403409), while its gaps are usually too narrow, and its spin splittings have had only one test against measurement (Sakano et al., arXiv:1205.3005)."}, "notes": ["The bands, and so the gap, were made self-consistent with spin–orbit coupling, with no atom moved.", "Coordinates of k are in the reciprocal axes of the conventional cell.", "The remaining notes are on the crystal's structure and ground state.", "The gap in r²SCAN is typically 20 to 30% too narrow, by our tests."], "values": {"r²SCAN_gap_without_the_coupling_eV": 4.05, "r²SCAN_gap_with_the_coupling_eV": 4.05, "valence_top_at": "near k = (0, 0, 0.33)", "conduction_bottom_at": "Γ", "valence_spin_splitting_meV": 9, "conduction_spin_splitting_meV": 0, "conduction_spin_splitting_coefficient_α_eV_Å": "under 0.05"}, "structure": {"cell": {"a": 11.377, "c": 4.77}, "sites": [["Sr", "3e", 0.3273, 0, 0], ["Ge", "1a", 0, 0, 0], ["Ge", "2d", "1/3", "2/3", 0.1075], ["Ge", "3f", 0.8204, 0, 0.5], ["Ge", "6g", 0.1499, 0.6591, 0.6007], ["O", "3f", 0.5112, 0, 0.5], ["O", "6g", 0.0608, 0.1545, 0.237], ["O", "6g", 0.1102, 0.7851, 0.7056], ["O", "6g", 0.1799, 0.5776, 0.8785], ["O", "6g", 0.2498, 0.5105, 0.3285]], "relaxed_in": "r²SCAN", "starting_structure": "a measured one from the Crystallography Open Database"}, "ground_state": {"method": "r²SCAN", "program": "dft", "energy_above_hull_meV_per_atom": 0, "magnetic_order": "none"}, "notes_on_the_results": {"notes": ["Without the coupling, neither edge is a threefold level that lies clear of the other bands, so no split-off energy is given.", "Spins at the valence edge: the band's two branches lie 8.9 meV apart. The edge is a valley away from the k-points at which time reversal makes them meet, so it has no Rashba coefficient.", "Spins at the conduction edge: the band's two branches lie within 1 meV of each other. Near Γ they have no splitting that is linear in k, or one with a coefficient under 0.05 eV Å."]}, "run_times": {"this_property": ["r²SCAN+SOC single point with band energies (42 atoms, 20 k-points, with a search for the band edges): 41 min on 16 vCPUs (AMD EPYC)."]}}